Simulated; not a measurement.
{"formula": "C10H9AuBrNS", "space_group": "P-1", "property": "refractive index and optical absorption", "method": {"name": "r²SCAN+rVV10 by independent particles, moved to HSE06's gap, without excitons, local fields, phonons or spin–orbit coupling", "program": "dft", "known_error": "In our tests on three crystals of molecules or rare-gas atoms the refractive index was 6 to 9% too high, partly because their relaxed cells are denser than the measured ones."}, "notes": ["Local fields, which are strong in a molecule or a molecular ion, would lower the index most along its bonds, and can halve the birefringence. If p, d or f levels of Au form a band edge, spin–orbit coupling mixes them, which can brighten a weak or forbidden transition, though not one that parity forbids, and can shrink the spread between polarisations.", "The onsets rest on HSE06's gap, which is too narrow in such crystals, and leave out excitons, which lower a real edge and so take back much of that error, or reverse it. In our two tests, that gap lay 0.3 and 0.4 eV above the measured edge of absorption.", "Coordinates of k are in the reciprocal axes of the conventional cell.", "The remaining notes are on the crystal's structure and ground state.", "In a crystal of molecules, the gap in r²SCAN+rVV10 was typically 35 to 45% narrower than by G₀W₀ in our tests."], "caution": "Some of these results are doubtful; see the notes after them.", "values": {"refractive_index_at_long_wavelengths": 1.93, "electronic_permittivity": 3.71, "refractive_index_at_589_nm": 2.0, "refractive_index_at_589_nm_by_polarisation": {"at 26° from b": 1.69, "at 16° from c": 2.02, "at 52° from a": 2.24}, "birefringence_at_long_wavelengths": 0.468, "birefringence_at_589_nm": 0.545, "abbe_number": 17, "onset_of_direct_absorption_at_1_per_μm_eV": 3.95, "onset_above_band_gap_eV": 0.04, "onset_of_direct_absorption_at_10_per_μm_eV": 4.23, "direct_absorption_at_589_nm_per_μm": 0, "efficiency_of_an_ideal_solar_cell_0.5_μm_thick_by_direct_absorption_percent": 0.0}, "structure": {"cell": {"a": 7.678, "b": 7.856, "c": 9.624, "alpha": 97.52, "beta": 94.46, "gamma": 110.45}, "sites": [["N", "2i", 0.0569, 0.3121, 0.1644], ["H", "2i", 0.0399, 0.8425, 0.6773], ["H", "2i", 0.0614, 0.8437, 0.3075], ["H", "2i", 0.071, 0.4582, 0.664], ["H", "2i", 0.1504, 0.3692, 0.3783], ["H", "2i", 0.2796, -0.0136, 0.8451], ["H", "2i", 0.3301, 0.8272, 0.5965], ["H", "2i", 0.3713, 0.6069, 0.5841], ["H", "2i", 0.3537, 0.1028, 0.2995], ["H", "2i", 0.4613, 0.1745, 0.0711], ["Au", "2i", 0.4279, 0.6176, 0.2597], ["C", "2i", 0.0159, 0.3022, 0.3109], ["C", "2i", 0.0059, 0.7673, 0.0798], ["C", "2i", 0.0673, 0.8069, 0.9502], ["C", "2i", 0.109, 0.8722, 0.2071], ["C", "2i", 0.1177, 0.6032, 0.6541], ["C", "2i", 0.2099, 0.4386, 0.132], ["C", "2i", 0.2323, 0.9535, 0.9449], ["C", "2i", 0.2817, 0.6837, 0.6099], ["C", "2i", 0.2731, 1.0182, 0.2014], ["C", "2i", 0.3332, 0.0586, 0.0721], ["S", "2i", 0.2066, 0.4181, 0.9523], ["Br", "2i", 0.2909, 0.1758, 0.5889]], "relaxed_in": "r²SCAN+rVV10", "starting_structure": "a measured one from the Crystallography Open Database"}, "ground_state": {"method": "r²SCAN+rVV10", "program": "dft", "energy_above_hull_meV_per_atom": 246, "magnetic_order": "none"}, "notes_on_the_results": {"notes": ["Every transition is moved up by 0.74 eV, which makes the least direct gap 3.92 eV, as in HSE06. That is also its band gap, to within 0.02 eV.", "The transition across r²SCAN+rVV10's least direct gap, at a point near k = (0.28, −0.49, 0.33), is weak: its Kane energy 2|p|²/m is 0.18 eV, as a mean over polarisations. The first transition at that point whose mean Kane energy is 1 eV or more lies 0.44 eV higher.", "Some polarisation reaches 1 per μm at 3.92 eV, and at 4.21 eV all of them do, a spread of 0.30 eV. The first polarisation lies at 55° from a and the last at 33° from b, 89° apart.", "Up to 11 eV, the mean ε₂, smoothed by 0.1 eV, has 6 peaks, of which the lowest in energy and the most prominent are 7.3 at 4.4 eV, 3.4 at 5.5 eV, 3.5 at 6.0 eV and 3.5 at 8.2 eV.", "Spin–orbit coupling, which is left out, narrows the least direct gap by 0.07 eV, and may move the onsets by as much.", "The remaining notes are on the crystal's structure and ground state.", "The crystal's relaxation moved far from the starting structure."]}, "run_times": {"this_property": ["HSE06 single point with band energies (46 atoms, 12 k-points, bands at 9 k-points): 21 s on 16 vCPUs (AMD EPYC).", "r²SCAN+rVV10 single point with independent-particle optics (46 atoms, 40 k-points, 208 bands, k·p interpolation between the k-points): 38 s on 16 vCPUs (AMD EPYC).", "r²SCAN+rVV10 single point with independent-particle optics (46 atoms, 40 k-points, 1 k-point for the optics, 68 empty bands): 20 s on 16 vCPUs (AMD EPYC).", "Together these used 21 vCPU-minutes."]}}